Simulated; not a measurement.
{"formula": "Ba2Cu(PO4)2", "space_group": "C2/m", "property": "magnetic ground state among collinear orders", "method": {"name": "r²SCAN+U (U = 3 eV on Cu)", "program": "dft", "known_error": "It can choose the wrong order, or give one to a crystal that really has none, and on three antiferromagnets of divalent Cu in our tests, r²SCAN with a U made the strongest coupling 1.3 to 1.9 times the measured one. Its competing phases and elements may have used any of our builds. Put on one zero, their energies agreed within 0.13 meV per atom in nine of ten, but about one magnetic run in fifty ended in another state."}, "notes": ["The moments are spins alone, and a site's is that within a sphere whose radius is about 0.4 of its atom's shortest bond.", "A label such as O3 counts that element's sites, in the structure's order.", "In our tests on ten oxides and oxychlorides of divalent Cu, the gap in r²SCAN with a U missed measured ones by 0.4 eV on average, and was from 1.0 too narrow to 0.4 too wide."], "caution": "Some of these results are doubtful; see the notes after them.", "structure": {"cell": {"a": 12.198, "b": 5.147, "c": 6.893, "beta": 105.63}, "sites": [["Ba", "4i", 0.326, 0, 0.2856], ["Cu", "2a", 0, 0, 0], ["P", "4i", 0.3671, 0, 0.7987], ["O", "4i", 0.2454, 0, 0.6577], ["O", "4i", 0.4539, 0, 0.6771], ["O", "8j", 0.1217, 0.2563, 0.0623]], "relaxed_in": "r²SCAN+U (U = 3 eV on Cu)", "starting_structure": "a calculated one from the Open Quantum Materials Database"}, "values": {"magnetic_order": "antiferromagnetic", "kind_of_order_is_decided_in_this_method": true, "net_moment_μB_per_formula_unit": 0.0, "site_moments_μB": {"Cu": [0.72, -0.72], "O3": [0.05, -0.05]}, "list_of_orders": [{"order": "the ground state's order (spins opposed in all of the Cu–Cu pairs at 5.15 Å, half at 6.62 Å and none at 6.89 Å)", "energy_meV_per_magnetic_atom": -10.1}, {"order": "spins opposed in all of the Cu–Cu pairs at 5.15 Å, half at 6.62 Å and all at 6.89 Å", "energy_meV_per_magnetic_atom": -10.1}, {"order": "spins opposed in none of the Cu–Cu pairs at 5.15 Å, all at 6.62 Å and none at 6.89 Å", "energy_meV_per_magnetic_atom": -0.1}, {"order": "spins opposed in none of the Cu–Cu pairs at 5.15 Å, all at 6.62 Å and all at 6.89 Å", "energy_meV_per_magnetic_atom": -0.1}, {"order": "parallel spins", "energy_meV_per_magnetic_atom": 0}]}, "ground_state": {"method": "r²SCAN+U", "program": "dft", "energy_above_hull_meV_per_atom": 0}, "notes_on_the_results": {"notes": ["By their coarse meshes of k-points, the list's energies can be several meV off.", "The crystal's relaxation began in space group P-1 with 13 atoms in the primitive cell, and ended within 0.03 Å of the higher symmetry of space group C2/m.", "Spins are opposed in all of the Cu–Cu pairs at 5.15 Å and in half at 6.62 Å. The spins form alternating (1 −1 0) layers, 4.7 Å apart.", "This is the lowest state found from seven collinear starts. The list's distances and energies, per Cu, are from rougher runs with fewer k-points, on the structure relaxed from parallel spins. With the two compared states relaxed and with the full k-points, this state lies 10.1 meV per Cu below parallel spins. The list leaves out further states, from 0.0 up.", "The electrons with a U may settle in several states, and this is the lowest that a search found in this cell."]}}